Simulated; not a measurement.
{"formula": "CaLa3Mn4O12", "space_group": "Pm", "property": "electric field gradients and quadrupole couplings", "method": {"name": "r²SCAN+U (U = 1.7 eV on Mn)", "program": "dft", "known_error": "In our tests on 74 crystals, none a known magnet or with a U, 83 quadrupole couplings lay typically 10% from the measured ones, but small ones can be far off, and in four salts with nearly degenerate d orbitals Fe's Mössbauer splittings were mostly 1.6 to 3 times too large."}, "notes": ["The gradients are those of the magnetic state, whose order, uneven filling of the orbitals or slight distortion can give a site a gradient or an asymmetry that the structure's symmetry forbids.", "The remaining notes are on the crystal's structure and ground state.", "r²SCAN+U can choose the wrong magnetic order, or give one to a crystal that really has none."], "caution": "Some of these results are doubtful; see the notes after them.", "values": {"sites": null}, "structure": {"cell": {"a": 5.491, "b": 7.761, "c": 5.483, "beta": 89.89}, "sites": [["Ca", "1a", -0.0019, 0, -0.0123], ["La", "1a", 0.4842, 0, 0.4804], ["La", "1b", 0.4931, 0.5, 0.4339], ["La", "1b", 0.9851, 0.5, 0.9352], ["Mn", "2c", 0.4895, 0.2459, 0.9568], ["Mn", "2c", 0.9891, 0.2464, 0.457], ["O", "1a", 0.564, 0, 0.9517], ["O", "1a", 0.9252, 0, 0.434], ["O", "1b", 0.0503, 0.5, 0.4701], ["O", "1b", 0.4261, 0.5, 0.9573], ["O", "2c", 0.2122, 0.211, 0.7352], ["O", "2c", 0.2677, 0.2208, 0.2354], ["O", "2c", 0.7114, 0.2829, 0.6787], ["O", "2c", 0.7615, 0.2891, 0.183]], "relaxed_in": "r²SCAN+U (U = 1.7 eV on Mn)", "starting_structure": "a calculated one from the Alexandria database"}, "ground_state": {"method": "r²SCAN+U", "program": "dft", "energy_above_hull_meV_per_atom": 0, "magnetic_order": "ferromagnetic", "kind_of_order_is_decided_in_this_method": false}, "notes_on_the_results": {"notes": ["The gradients are for atoms at rest. Vzz is the tensor's principal value of largest size, in 10²¹ V/m², and η its asymmetry. C_Q is the size of eQVzz/h, for ⁵⁵Mn, which has spin 5/2 and Q = +330 mb (Stone, IAEA, INDC(NDS)-0833, 2021). A site's number counts its element's sites in the structure's order. None is given as a value, since a gradient at Mn didn't settle.", "The gradient at Mn1 didn't settle, since its Vzz of about −0.23 changes by 0.20 on a coarser mesh of k-points.", "The gradient at Mn2 didn't settle, since its Vzz of about −0.34 changes by 0.18 on a coarser mesh of k-points.", "Vzz at other sites: Ca −2.38, La1 −7.41, La2 −7.43, La3 −11.8, O1 +8.45, O2 +8.44, O3 +7.27, O4 +7.26, O5 +8.13, O6 +7.91, O7 +7.46, O8 +7.55.", "At another element's site that isn't called unsure, a coarser mesh of k-points may change the gradient by up to a quarter, or by 0.04 × 10²¹ V/m² where it is small.", "The remaining notes are on the crystal's structure and ground state.", "The electrons with a U may settle in several states, and this is the lowest that a search found in this cell.", "The ground state's Fermi level lies about 1.4 eV above a gap of about 0.3 eV, with 3 electrons between them for every 20 atoms.", "The crystal comes out as a metal with its U, which suits insulators: a U favours moments, and an order of charges or orbitals that would open a gap can be missed."]}, "run_times": {"this_property": ["r²SCAN+U single point with electric field gradients, 2 runs (20 atoms, spin-polarised): 96 s (392 k-points) and 2.7 min (768 k-points) on 16 vCPUs (AMD EPYC)."]}}